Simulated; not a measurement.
{"film": "hydrogenated amorphous silicon nitride (SiN:H) with 20% H", "guest": "Ag", "method": "Plane-wave PAW DFT in our DFT code, at Γ, in fixed periodic cells with one added atom of the guest. Many starts were proposed by a learned potential, and r²SCAN found every structure here, with a cutoff of 330 eV, coarse grids and a held total spin. Energies are single points at those structures, with a free spin and the program's search for lower electronic states, in r²SCAN, r²SCAN+rVV10 and PBEsol at 570 eV, and in HSE06 and DD-PBE0 at 510 eV. (The cutoffs are smooth, and the program's warnings quote their upper ends, 10% higher.) Another method may prefer another site, spin or path than r²SCAN's. DD-PBE0 is PBE0 with 1/ε∞ of exact exchange, here 0.28. A full shell with a wide gap was tested for a magnetic state only in r²SCAN. There is no spin–orbit coupling, and no thermal or zero-point term. A cell's highest filled and lowest empty Kohn–Sham levels are given where they lie at the guest, shifted for its images, which can put them outside the gap.", "cells": "The film is modelled by 5 periodic cells, with no surface, which were chosen from 12 for a low energy and a wide gap. Each was built from chosen groups, with no dangling bond, by Wooten, Winer and Weaire's bond switching on our own rough springs, at a chosen 2.5 g/cm³, so its chemistry is assumed, and a deposited film has more defects. The learned potential PET-MAD-S 1.6 then relaxed each, with or without a brief anneal, and kept whichever of 40 or more local disturbances lowered it, and r²SCAN+rVV10 relaxed it to zero stress. This record uses 4 of them. Once relaxed, the fourth has one twofold N.", "check_against_measurements": "We found no measured energy of solution or charge level to check these against. Ten ions' bonds in silica, two silicate glasses and As₂Se₃ were a mean of 3.7% from those in X-ray absorption, and mostly too long, which missed our mark of 3%. The measured ions have compensating charges nearby, which these lack, and six are in a glass of another composition.", "known_errors": "Cells scatter by a median 0.14 eV, and in 10 trials another seed's first search moved the stablest energy by a mean of 0.15 eV (each about 6% of a typical one), and at worst by 0.65 eV. In cells four times as large, 9 energies at charge +1 moved by a mean of 0.02 eV (about 1%), 16 at +2 by 0.10 eV (2%), and 10 at higher charges by 0.25 eV (5%), and at worst by 0.53 eV. About a tenth of charged sites have a potential that is centred away from the guest, and can be further off. VASP's r²SCAN, at the same structures, differed from 21 energies of solution by a mean of 0.04 eV (1.5%). A search twice as hard found a site over 0.1 eV lower for 16 of 81 charges, and ended that much higher for 3. Real films have rarer and deeper sites, and other defects, than a few small cells do, and their density may differ.", "film_alone": {"atoms_in_a_cell": {"Si": 44, "N": 62, "H": 26}, "density_g_per_cm3": 2.55, "r²SCAN_permittivity_at_Γ_as_a_median_of_three_cells": {"static": 6.71, "optical": 3.53}, "gap_at_Γ_eV": {"r²SCAN": 4.3, "r²SCAN+rVV10": 4.19, "PBEsol": 3.71, "HSE06": 5.17, "DD-PBE0": 6.19}, "flaws_summed_over_these_cells": {"N with 4 bonds": 1, "N with 2 bonds": 1}}, "definitions": "An energy of solution is that of moving one atom from its own crystal (fcc Ag, relaxed in each semilocal method on a dense mesh), or from the vacuum, to the lowest site found in a cell. Any electrons go to or from the middle of that method's gap. A real contact sets another Fermi level, and each eV higher adds the charge × 1 eV, so a negative energy needn't mean that the metal dissolves. A charge is the whole cell's, and needn't be the guest's oxidation state. Its images are corrected by Kumagai and Oba's scheme. Charges from −1 to +2 were tried. A learned potential relaxed over 100 starts in a cell, in its voids and its bonds, and at each charge r²SCAN relaxed the lowest few and some others. In cell 4 r²SCAN also started from low sites found there for Ga. The guest replaces no atom, so a slow reaction with the film could end lower. A charge has values only if r²SCAN leaves no loose electron, hole or spin in the film in at least half of the cells, though the film's own bonds may take up or give a pair of electrons. A level under 0 or over the gap lies in a band. Two of the film's atoms count as bonded up to 0.33 Å over their covalent radii's sum, unless both are Si, Ge, B or P and they share two or more N, O or C neighbours. A bond is listed as broken or made only if their distance also changes by over 0.5 Å, and a metal's contacts with metals, Si or Ge aren't listed.", "stablest_charge_at_mid-gap": {"r²SCAN": "+1", "r²SCAN+rVV10": "+1", "PBEsol": "+1", "HSE06": "+1", "DD-PBE0": "+1"}, "its_mean_energy_of_solution_eV": {"from_its_crystal": {"r²SCAN": 1.67, "r²SCAN+rVV10": 1.53, "PBEsol": 1.66}, "from_the_free_atom": {"r²SCAN": -1.21, "r²SCAN+rVV10": -1.64, "PBEsol": -1.42, "HSE06": -0.93, "DD-PBE0": -0.99}}, "references'_moments_μB": {"the_free_atom": 1.0}, "mean_charge_levels_over_the_valence_edge_eV": {"r²SCAN": {"+2/+1": -0.39, "+1/−1": 2.23}, "r²SCAN+rVV10": {"+2/+1": -0.38, "+1/−1": 2.22}, "PBEsol": {"+2/+1": -0.53, "+1/−1": 2.0}, "HSE06": {"+2/+1": 0.02, "+1/−1": 2.95}, "DD-PBE0": {"+2/+1": 0.52, "+1/−1": 3.51}}, "methods_agree_on": {"the_stablest_charge": true, "the_sign_from_its_crystal": true, "the_sign_from_the_free_atom": true}, "by_charge": {"−1": {"mean_from_its_crystal_eV": {"r²SCAN": 1.83, "r²SCAN+rVV10": 1.77, "PBEsol": 1.95}, "mean_from_the_free_atom_eV": {"r²SCAN": -1.05, "r²SCAN+rVV10": -1.4, "PBEsol": -1.14, "HSE06": -0.2, "DD-PBE0": -0.16}, "r²SCAN_lowest_sites": {"cell 1": {"from_its_crystal_eV": 1.57, "charge_correction_in_that_eV": 0.25, "film's_bonds_changed": {"broken": {"Si–N": 1}}, "neighbours_Å": "N 2.21, Si 2.30", "guest's_Bader_charge_e": -0.11, "cell's_moment_μB": 0, "atoms_within_3.6_Å_of_the_guest_xyz": "N -1.36 0.73 -1.58; Si 1.23 -0.55 1.86; H -2.25 0.61 -1.10; Si -0.83 -0.76 -2.55; H -1.92 -1.05 1.81; N -0.80 -2.26 -1.65; N 0.83 -0.40 -2.85; H -1.13 2.16 1.84; N 2.30 0.75 2.04; N 0.08 -0.22 3.16; H 1.77 1.61 2.15; Si -1.21 2.40 -2.24; Si 0.46 -3.32 -1.16; H 0.97 0.45 -3.39; N 0.46 -3.50 0.54; Si -1.24 -1.30 3.09"}, "cell 2": {"from_its_crystal_eV": 1.76, "charge_correction_in_that_eV": 0.21, "film's_bonds_changed": {"broken": {"Si–N": 1, "N–H": 1}, "made": {"Si–H": 1}}, "neighbours_Å": "H 1.90, N 2.34, N 2.40", "guest's_Bader_charge_e": 0.56, "cell's_moment_μB": 0, "highest_filled_level": {"over_the_film's_valence_edge_eV": 1.05, "share_on_the_guest": 0.23}, "atoms_within_3.6_Å_of_the_guest_xyz": "H -0.24 -1.84 0.40; N 0.74 2.18 0.39; N 1.44 0.69 -1.79; H 2.52 -0.78 -0.55; N 2.10 -1.68 -0.33; N -2.40 0.31 -1.43; Si -1.42 -2.24 1.19; N -2.64 -1.18 0.73; Si 1.44 2.28 -1.36; N -2.45 1.38 1.24; Si -2.66 1.70 -0.46; Si 1.57 2.06 1.93; Si 0.84 -0.02 -3.16; Si 1.32 -2.50 -1.64; Si -2.88 -1.28 -0.97; N 0.29 -1.65 -2.85; H -2.21 0.50 -2.41; N 2.37 0.56 2.27; N -1.57 3.00 -0.77; Si -0.47 3.44 0.46; N -0.82 -2.01 2.77; H 3.15 0.56 1.61"}, "cell 3": {"from_its_crystal_eV": 2.33, "charge_correction_in_that_eV": 0.28, "film's_bonds_changed": {"broken": {"N–H": 1}}, "neighbours_Å": "H 1.65, N 2.13", "guest's_Bader_charge_e": 0.27, "cell's_moment_μB": 0, "highest_filled_level": {"over_the_film's_valence_edge_eV": 1.36, "share_on_the_guest": 0.37}, "atoms_within_3.6_Å_of_the_guest_xyz": "H -1.37 -0.40 -0.83; N 1.60 0.74 1.20; H -0.99 0.81 2.03; H 0.09 -2.07 -1.22; H -0.22 0.90 -2.34; H -2.21 1.27 -0.98; N 0.13 1.84 -2.15; H -2.52 -0.15 1.34; N -0.43 1.15 2.81; Si 1.16 0.54 2.80; Si 2.69 1.89 0.67; H 0.01 -2.04 2.67; H -0.31 3.21 1.36; N -0.96 -2.28 2.48; Si 1.93 1.90 -2.25; H 3.46 -0.10 0.72"}, "cell 4": {"from_its_crystal_eV": 1.64, "charge_correction_in_that_eV": 0.29, "film's_bonds_changed": {"broken": {"N–H": 1}}, "neighbours_Å": "H 1.62, N 2.24", "guest's_Bader_charge_e": 0.2, "cell's_moment_μB": 0, "highest_filled_level": {"over_the_film's_valence_edge_eV": 0.68, "share_on_the_guest": 0.39}, "atoms_within_3.6_Å_of_the_guest_xyz": "H -1.00 -0.88 -0.92; N 1.64 1.01 1.14; H 2.20 -0.64 -0.82; H -0.40 1.84 -2.08; H -1.87 1.62 1.37; N -0.15 2.99 0.36; Si 1.08 2.64 1.38; N 3.19 -0.40 -0.70; Si 3.28 0.30 0.85; Si 1.89 0.61 2.79"}}}, "0": {"mean_from_its_crystal_eV": {"r²SCAN": 2.13, "r²SCAN+rVV10": 2.03, "PBEsol": 2.17}, "mean_from_the_free_atom_eV": {"r²SCAN": -0.74, "r²SCAN+rVV10": -1.14, "PBEsol": -0.92, "HSE06": -0.15, "DD-PBE0": -0.15}, "r²SCAN_lowest_sites": {"cell 1": {"from_its_crystal_eV": 2.06, "film's_bonds_changed": {"broken": {"Si–N": 1}}, "neighbours_Å": "N 2.40, Si 2.42, N 2.57", "guest's_Bader_charge_e": 0.24, "cell's_moment_μB": 1.0, "guest's_Hirshfeld_moment_μB": 0.26, "highest_filled_level": {"over_the_film's_valence_edge_eV": 0.78, "share_on_the_guest": 0.27}, "lowest_empty_level": {"over_the_film's_valence_edge_eV": 1.89, "share_on_the_guest": 0.3}, "atoms_within_3.6_Å_of_the_guest_xyz": "N -1.93 0.63 -1.27; Si 0.59 -0.73 2.24; N 0.20 -0.50 -2.51; N 1.57 0.64 2.15; H -2.67 0.49 -0.57; Si -1.49 -0.87 -2.26; H 1.05 1.49 2.34; H 0.35 0.37 -3.02; N -1.46 -2.35 -1.35; H 1.68 2.67 -0.26; H 2.97 0.03 -1.31; N 1.31 -2.74 -1.41; Si 1.69 -1.46 -2.52; N -0.62 -0.33 3.37; H -2.59 -1.18 2.05; H -1.79 2.06 2.22; Si -1.87 2.29 -1.96; Si -0.20 -3.44 -0.90; N 1.58 -2.11 2.45"}, "cell 2": {"from_its_crystal_eV": 2.28, "film's_bonds_changed": "none", "neighbours_Å": "H 2.17, N 2.27, H 2.33, N 2.39, Si 2.58", "guest's_Bader_charge_e": 0.26, "cell's_moment_μB": 1.0, "guest's_Hirshfeld_moment_μB": 0.24, "highest_filled_level": {"over_the_film's_valence_edge_eV": 2.01, "share_on_the_guest": 0.22}, "lowest_empty_level": {"over_the_film's_valence_edge_eV": 3.15, "share_on_the_guest": 0.23}, "atoms_within_3.6_Å_of_the_guest_xyz": "H 1.76 1.24 0.30; N -1.56 1.48 -0.74; H -0.47 0.38 2.25; N 0.60 -2.14 -0.88; Si 1.02 -2.19 0.90; H -1.31 2.31 -0.19; H 1.65 0.08 -2.15; H -0.34 -2.50 -1.04; N -0.97 -0.30 2.81; Si -3.17 0.91 -0.11; Si -1.42 1.85 -2.48; N 1.31 -1.82 2.65; N 2.23 -0.61 -2.63; Si 1.63 -2.21 -2.23; Si 3.26 1.33 0.54; N -3.09 0.86 1.64"}, "cell 3": {"from_its_crystal_eV": 2.03, "film's_bonds_changed": "none", "neighbours_Å": "H 2.28, N 2.42, Si 2.48, N 2.53, N 2.62", "guest's_Bader_charge_e": 0.32, "cell's_moment_μB": 1.0, "guest's_Hirshfeld_moment_μB": 0.26, "highest_filled_level": {"over_the_film's_valence_edge_eV": 1.81, "share_on_the_guest": 0.26}, "lowest_empty_level": {"over_the_film's_valence_edge_eV": 2.78, "share_on_the_guest": 0.27}, "atoms_within_3.6_Å_of_the_guest_xyz": "H 0.51 0.67 -2.12; N -1.72 -0.43 1.64; Si -1.27 -1.42 -1.58; N 1.75 0.67 1.70; N 1.95 -1.75 0.08; N -2.71 -0.54 -0.80; H -1.32 -0.91 2.44; Si 2.22 -1.08 1.68; N 2.71 0.78 -1.03; Si -2.14 1.17 1.95; N -0.76 2.12 2.25; N 0.26 -2.53 -1.92; Si 2.74 1.60 0.52; Si 2.92 -0.95 -1.19; Si 0.68 1.37 2.94; Si -3.05 -1.20 0.75; Si 1.04 -3.21 -0.50; N -2.94 1.71 0.58; Si 0.75 1.94 -2.82; Si -3.20 1.07 -0.98; N -1.49 -0.62 -3.14; H 2.05 2.90 0.41"}, "cell 4": {"from_its_crystal_eV": 2.15, "film's_bonds_changed": "none", "neighbours_Å": "N 2.50", "guest's_Bader_charge_e": 0.02, "cell's_moment_μB": 1.0, "guest's_Hirshfeld_moment_μB": 0.58, "highest_filled_level": {"over_the_film's_valence_edge_eV": 1.7, "share_on_the_guest": 0.49}, "lowest_empty_level": {"over_the_film's_valence_edge_eV": 2.82, "share_on_the_guest": 0.46}, "atoms_within_3.6_Å_of_the_guest_xyz": "N -1.62 0.70 -1.77; H 2.12 1.24 -0.93; H 1.95 1.37 1.12; H 0.65 1.12 2.61; N -2.20 -0.49 2.04; H -1.47 -0.54 2.74; H -1.14 -1.81 -2.42; Si -1.26 -0.47 -3.00; Si -3.19 0.37 -0.96; N -3.08 1.61 0.22; N -3.31 -1.21 -0.18; N 2.53 2.11 -1.26; Si -2.70 -1.96 1.24; N 2.42 2.24 1.39"}}}, "+1": {"mean_from_its_crystal_eV": {"r²SCAN": 1.67, "r²SCAN+rVV10": 1.53, "PBEsol": 1.66}, "mean_from_the_free_atom_eV": {"r²SCAN": -1.21, "r²SCAN+rVV10": -1.64, "PBEsol": -1.42, "HSE06": -0.93, "DD-PBE0": -0.99}, "r²SCAN_lowest_sites": {"cell 1": {"from_its_crystal_eV": 1.89, "charge_correction_in_that_eV": 0.23, "film's_bonds_changed": "none", "neighbours_Å": "N 2.24, N 2.35", "guest's_Bader_charge_e": 0.56, "cell's_moment_μB": 0, "atoms_within_3.6_Å_of_the_guest_xyz": "N 0.74 0.28 2.09; N -0.53 -0.72 -2.18; H 0.23 1.15 2.30; H 0.92 2.42 -0.07; H -0.40 0.13 -2.72; H 2.51 -0.60 -1.00; H -2.96 0.26 -0.05; N -2.76 0.40 -1.04; Si 0.93 -1.73 -2.28; Si -2.27 -1.08 -1.95; N 2.39 -0.84 -1.98; N 0.53 -3.02 -1.19; Si 0.23 -0.91 3.22; N -1.12 2.92 -1.58; N 2.91 1.54 1.20; Si 1.86 2.90 0.97; N -2.25 -2.57 -1.07; Si 2.44 0.64 2.55"}, "cell 2": {"from_its_crystal_eV": 1.65, "charge_correction_in_that_eV": 0.22, "film's_bonds_changed": "none", "neighbours_Å": "H 1.86, N 2.33, N 2.36", "guest's_Bader_charge_e": 0.55, "cell's_moment_μB": 0, "atoms_within_3.6_Å_of_the_guest_xyz": "H -0.23 0.73 -1.69; N 1.14 0.86 1.84; N -1.19 -1.94 0.59; H 1.30 -2.15 0.06; H -0.47 -2.58 0.91; Si 0.88 0.51 -2.72; N 1.74 -0.92 -2.28; Si -1.93 -1.26 2.04; Si -0.25 1.08 2.95; H 0.96 3.02 -0.16; Si 2.21 -0.51 2.23; Si 2.01 -2.27 -1.21; N -0.83 -0.57 3.13; N -2.97 0.01 1.55; N 3.19 -0.70 0.91; N 1.94 2.81 0.02; N 1.38 -1.95 2.61; N -3.13 -1.38 -1.08; Si 2.34 2.21 1.59"}, "cell 3": {"from_its_crystal_eV": 1.6, "charge_correction_in_that_eV": 0.24, "film's_bonds_changed": "none", "neighbours_Å": "H 1.95, H 1.96, N 2.29, N 2.44", "guest's_Bader_charge_e": 0.55, "cell's_moment_μB": 0, "atoms_within_3.6_Å_of_the_guest_xyz": "H 1.91 0.06 0.38; H 0.31 -0.01 -1.93; N -1.96 1.06 -0.51; N -0.87 -0.72 2.16; H -1.74 2.02 -0.31; Si 2.59 -1.31 0.49; Si 0.63 -1.09 -2.95; N 1.65 -2.17 1.70; N -3.02 -1.18 0.51; Si 0.57 -1.50 2.91; Si -3.25 0.47 0.56; Si -1.49 0.79 2.88; H -0.54 1.90 2.71; H 0.43 -2.39 -2.33; Si -2.22 -1.74 1.89; N 2.53 -2.06 -1.08; H 1.66 2.95 -0.73; Si -2.54 1.01 -2.15; N -2.51 -0.82 -2.29"}, "cell 4": {"from_its_crystal_eV": 1.53, "charge_correction_in_that_eV": 0.21, "film's_bonds_changed": "none", "neighbours_Å": "N 2.23, N 2.62", "guest's_Bader_charge_e": 0.58, "cell's_moment_μB": 0, "atoms_within_3.6_Å_of_the_guest_xyz": "N 1.81 -1.13 -0.62; H -1.27 0.37 -2.23; N -2.50 0.78 0.02; H 0.30 1.90 -1.83; N 0.65 2.43 -1.03; H -2.94 -0.07 0.37; N 0.41 -2.33 1.83; H -0.57 -2.61 1.78; N -0.94 0.59 -3.16; N -1.02 2.92 1.34; Si 3.17 -1.15 0.43; Si -0.69 3.33 -0.35; Si 1.79 -2.27 -1.86; Si -2.48 1.98 1.36; N 3.22 0.09 1.59"}}}, "+2": {"mean_from_its_crystal_eV": {"r²SCAN": 4.21, "r²SCAN+rVV10": 4.01, "PBEsol": 4.05}, "mean_from_the_free_atom_eV": {"r²SCAN": 1.34, "r²SCAN+rVV10": 0.84, "PBEsol": 0.96, "HSE06": 1.64, "DD-PBE0": 1.59}, "r²SCAN_lowest_sites": {"cell 1": {"from_its_crystal_eV": 4.61, "charge_correction_in_that_eV": 0.93, "film's_bonds_changed": {"broken": {"Si–H": 1}, "made": {"N–H": 1}}, "neighbours_Å": "N 2.21, N 2.35", "guest's_Bader_charge_e": 0.53, "cell's_moment_μB": 1.0, "guest's_Hirshfeld_moment_μB": 0.04, "atoms_within_3.6_Å_of_the_guest_xyz": "N 0.67 0.38 2.07; N -0.58 -0.61 -2.19; H 0.15 1.25 2.26; H 2.48 -0.50 -1.02; H -0.46 0.20 -2.80; H -0.33 2.38 -1.55; Si 0.89 -1.62 -2.30; H -2.96 0.37 -0.07; N -2.82 0.51 -1.07; N 2.34 -0.72 -2.00; N 0.49 -2.90 -1.19; Si -2.33 -0.98 -1.98; Si 0.18 -0.80 3.21; N 2.81 1.65 1.12; Si 2.37 0.77 2.50; N -2.30 -2.46 -1.09"}, "cell 2": {"from_its_crystal_eV": 4.31, "charge_correction_in_that_eV": 0.7, "film's_bonds_changed": "none", "neighbours_Å": "H 1.86, N 2.33, N 2.36", "guest's_Bader_charge_e": 0.56, "cell's_moment_μB": 1.0, "atoms_within_3.6_Å_of_the_guest_xyz": "H -0.23 0.69 -1.71; N 1.14 0.85 1.84; N -1.19 -1.95 0.59; H 1.30 -2.16 0.05; H -0.45 -2.58 0.91; Si 0.88 0.49 -2.74; N 1.75 -0.94 -2.31; Si -1.93 -1.27 2.04; Si -0.25 1.06 2.94; H 0.96 3.00 -0.16; Si 2.21 -0.53 2.23; Si 2.02 -2.28 -1.22; N -0.83 -0.58 3.13; N -2.97 -0.01 1.55; N 3.19 -0.72 0.89; N 1.93 2.79 0.02; N 1.39 -1.96 2.60; Si 2.34 2.19 1.59"}, "cell 3": {"from_its_crystal_eV": 3.92, "charge_correction_in_that_eV": 0.76, "film's_bonds_changed": {"broken": {"Si–N": 2}, "made": {"Si–N": 2}}, "neighbours_Å": "N 2.19, N 2.48, N 2.66, N 2.68", "guest's_Bader_charge_e": 0.68, "cell's_moment_μB": 1.0, "guest's_Hirshfeld_moment_μB": 0.14, "lowest_empty_level": {"over_the_film's_valence_edge_eV": -0.41, "share_on_the_guest": 0.15}, "atoms_within_3.6_Å_of_the_guest_xyz": "N 1.68 -1.07 0.91; N -1.65 1.78 -0.50; N 1.22 -1.73 -1.62; H -0.05 0.15 -2.66; N -0.71 -1.70 1.95; Si -0.35 2.83 -0.12; H -1.96 -0.27 -2.06; N 0.20 2.44 1.47; H 0.46 -2.40 -1.54; N -2.72 0.11 1.39; Si 2.42 -1.82 -0.41; Si 1.02 -1.90 2.22; N 0.81 2.69 -1.39; Si 1.10 -0.66 -2.96; Si -2.13 1.20 -2.12; Si -1.70 -0.45 2.72; H 2.55 0.14 1.99; Si -2.83 1.71 0.85; N -0.60 0.75 3.29; Si -1.52 -2.96 1.11; N -2.66 -2.32 -0.13; Si 1.87 2.35 1.93"}, "cell 4": {"from_its_crystal_eV": 4.0, "charge_correction_in_that_eV": 0.66, "film's_bonds_changed": "none", "neighbours_Å": "N 2.23, N 2.60", "guest's_Bader_charge_e": 0.59, "cell's_moment_μB": 1.0, "atoms_within_3.6_Å_of_the_guest_xyz": "N 1.84 -1.08 -0.65; H -1.23 0.43 -2.24; N -2.47 0.82 -0.01; H 0.34 1.91 -1.82; N 0.69 2.48 -1.05; N 0.43 -2.25 1.80; H -2.93 -0.02 0.34; H -0.55 -2.54 1.76; N -0.91 0.63 -3.18; N -0.99 2.96 1.31; Si 3.20 -1.10 0.40; Si 1.83 -2.22 -1.88; Si -2.46 2.02 1.32; Si -0.65 3.37 -0.38; H -1.77 -2.93 -0.82"}}}}, "doubts": ["Some of these results are doubtful; see the notes after them."], "notes_on_the_results": {"doubts": ["At charge 0 in cell 2, the film ends 0.28 eV lower in r²SCAN once the guest is taken out again, and that gain isn't counted.", "At charge +1 in cell 2, the film ends 0.29 eV lower in r²SCAN once the guest is taken out again, and that gain isn't counted.", "At charge +1 in cell 4, the guest binds to or undoes a flaw of the cell's own (N with 2 bonds), which may hold some of the charge, and may be rarer in a real film.", "At charge +2 in cell 2, in r²SCAN, r²SCAN+rVV10, PBEsol, HSE06 and DD-PBE0, a hole lies in the film, or in a new bond between its anions.", "At charge +2 in cell 2, the film ends 0.29 eV lower in r²SCAN once the guest is taken out again, and that gain isn't counted.", "At charge +2 in cell 4, in r²SCAN, r²SCAN+rVV10, PBEsol, HSE06 and DD-PBE0, a hole lies in the film, or in a new bond between its anions.", "At charge +2 in cell 4, the guest binds to or undoes a flaw of the cell's own (N with 2 bonds), which may hold some of the charge, and may be rarer in a real film."]}, "run_times": ["the guest's starting places, by geometry alone, 4 runs: 27 to 44 s each on 4 vCPUs (Intel Xeon).", "relaxations with a learned potential, and not DFT, 32 runs (133 atoms): 4 to 31 s each on one shared H100.", "relaxations at each charge, in r²SCAN at the searches' cutoff, in our DFT code, 4 runs (133 atoms): 65 to 81 s each on one H100.", "single points in r²SCAN, then r²SCAN+rVV10, then PBEsol, with the search for lower states, in our DFT code, 20 runs (132 to 133 atoms): 40 to 403 s each on 8 vCPUs (AMD EPYC, AMD EPYC 9755).", "single points in HSE06, then DD-PBE0, with the search for lower states, in our DFT code, 4 runs (132 atoms): 13 to 18 s each on one H200.", "relaxations of the film with the guest taken out, in r²SCAN at the searches' cutoff, in our DFT code, 4 runs (132 atoms): 208 to 295 s each on 4 vCPUs (AMD EPYC 9755).", "single points in r²SCAN, with the search for lower states, in our DFT code, 4 runs (132 atoms): 34 to 284 s each on 8 vCPUs (AMD EPYC 9755).", "single points in HSE06, then DD-PBE0, with the search for lower states, in our DFT code, 16 runs (133 atoms): 14 to 37 s each on one H100.", "relaxations at each charge, in r²SCAN at the searches' cutoff, in our DFT code, 5 runs (133 atoms): 65 to 539 s each on 4 vCPUs (AMD EPYC 9755).", "the free atom in r²SCAN, in our DFT code (1 atoms): 19 s on 8 vCPUs (AMD EPYC).", "the free atom in r²SCAN+rVV10, in our DFT code (1 atoms): 20 s on 8 vCPUs (AMD EPYC).", "the free atom in PBEsol, in our DFT code (1 atoms): 10 s on 8 vCPUs (AMD EPYC).", "the free atom in HSE06, in our DFT code (1 atoms): 25 s on 8 vCPUs (AMD EPYC).", "the free atom in DD-PBE0, in our DFT code (1 atoms): 70 s on 8 vCPUs (Intel Xeon).", "the guest's own crystal, relaxed in r²SCAN, in our DFT code (1 atoms): 9 s on 8 vCPUs (AMD EPYC).", "the guest's own crystal, relaxed in r²SCAN+rVV10, in our DFT code (1 atoms): 10 s on 8 vCPUs (AMD EPYC).", "the guest's own crystal, relaxed in PBEsol, in our DFT code (1 atoms): 7 s on 8 vCPUs (AMD EPYC)."]}